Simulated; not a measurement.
{"formula": "YAl2N3", "space_group": "Cmc2_1", "property": "relaxed structure and formation energy", "method": {"name": "r²SCAN", "program": "dft", "known_error": "On compounds other than oxides and halides in our tests, it missed measured formation enthalpies by 0.06 eV per atom and volumes by 1.6% on average. Its competing phases and elements may have used any of our builds. Put on one zero, their energies agreed within 0.13 meV per atom in nine of ten, but about one magnetic run in fifty ended in another state."}, "notes": ["A learned potential took the relaxation's first steps, and DFT finished it. No distortion of lower symmetry was looked for, except any that an order of spins or orbitals brings, so the crystal may be unstable against one.", "The hull is built from a list of measured and predicted phases of these elements, in the same method. Most of those were relaxed by a learned potential and then loosely by DFT, which in a few left the potential's cell as it was.", "In our tests the cohesive energies of 22 transition metals missed by 0.4 eV per atom on average, and a compound carries its elements' errors in proportion.", "A label such as N1 counts that element's sites, in the structure's order.", "The formation energy is relative to hcp Y (ferromagnetic in r²SCAN, unlike the real metal; the moments lower that metal by about 40 meV per Y atom), fcc Al and N₂ molecules.", "Our list of phases has no other structure of this formula, so none was compared.", "The relaxed crystal is itself among the listed phases, one from the Materials Project.", "The gap in r²SCAN is typically 20 to 30% too narrow, by our tests."], "structure": {"cell": {"a": 10.126, "b": 5.737, "c": 5.126}, "sites": [["Y", "4a", 0, 0.1934, 0], ["Al", "8b", 0.1756, 0.3348, 0.4737], ["N", "4a", 0, 0.2114, 0.5281], ["N", "8b", 0.1942, 0.3622, 0.1092]], "relaxed_in": "r²SCAN", "before_relaxation": {"source": "a calculated one from the Materials Project", "space_group": "Cmc2_1", "cell": {"a": 10.187, "b": 5.784, "c": 5.162}, "sites": [["Y", "4a", 0, 0.1924, 0], ["Al", "8b", 0.1754, 0.3348, 0.4755], ["N", "4a", 0, 0.2102, 0.5315], ["N", "8b", 0.1938, 0.3621, 0.1105]]}}, "values": {"formation_energy_eV_per_atom": -1.642, "energy_above_hull_meV_per_atom": 99, "cohesive_energy_eV_per_atom": 5.92, "band_gap_eV": 2.64, "gap_is_direct": false, "least_direct_gap_eV": 2.84, "density_g_per_cm3": 4.12, "volume_Å3_per_atom": 12.41, "magnetic_order": "none", "dimensions_of_bonding": 3, "is_polar": true, "nearest_neighbours_Å": {"Al–N": 1.87, "Y–N": 2.26}, "neighbours": {"Y": "5 N at 2.26 to 2.71 Å, 8 Al at 3.12 to 3.33 Å and 2 Y at 3.39 Å [distorted YN₅ trigonal bipyramid; 1 more N at 3.42 Å]", "Al": "4 N (1 at 1.87, 2 at 1.88 and 1 at 1.93 Å), 1 Y at 3.12 Å and 6 Al (2 at 3.13, 2 at 3.19 and 2 at 3.24 Å) [AlN₄ tetrahedron, angles 105 to 112°]", "N1": "2 Al at 1.93 Å (134° apart) and 3 Y (1 at 2.33, 1 at 2.42 and 1 at 2.71 Å)", "N2": "3 Al (1 at 1.87 and 2 at 1.88 Å) and 1 Y at 2.26 Å"}, "lowest_mixture_of_other_formulas": [{"formula": "AlN", "space_group": "P6_3mc", "share_of_atoms": 0.667, "formation_energy_eV_per_atom": -1.631, "structure_is_from": "the Materials Project"}, {"formula": "YN", "space_group": "Fm-3m", "share_of_atoms": 0.333, "formation_energy_eV_per_atom": -1.959, "structure_is_from": "the Materials Project"}], "energy_above_that_mixture_meV_per_atom": 99}, "notes_on_the_results": {"notes": ["Through its 5 N, Y shares edges with 2 Y and 2 Al, and corners with 2 Y (Y–N–Y 175°) and 8 Al. Through its 4 N, Al shares an edge with 1 Y, and corners with 4 Y and 7 Al (Al–N–Al 113 to 134°).", "No moments survive from a start with parallel spins.", "The band gap is indirect, from the zone-boundary point k = (1, 0, 0) to Γ. The least direct gap lies at Γ. Here k is in the reciprocal axes of the conventional cell."]}, "run_times": {"relaxation_and_ground_state": ["The learned potential PET-MAD, first guess at the structure, which DFT may not use (12 atoms): 15 s on 4 vCPUs (Intel Xeon).", "r²SCAN single point, 2 runs (12 atoms): 10 s (72 k-points, spin-polarised) and 12 s (256 k-points) on 4 vCPUs (AMD EPYC).", "r²SCAN relaxation (12 atoms, 72 k-points, 5 steps): 10 s on 4 vCPUs (AMD EPYC).", "r²SCAN single point with band energies, 2 runs (12 atoms, 72 k-points): 8 s (bands at 8 k-points) and 20 s (bands at 82 k-points) on 4 vCPUs.", "Together these used 5.0 vCPU-minutes."]}}